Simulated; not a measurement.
{"formula": "SrPdAuZn", "space_group": "R3m", "property": "Bader charges", "method": {"name": "r²SCAN, with Bader's analysis of the density", "program": "our DFT code", "known_error": "In our tests on over 100 crystals, our DFT code's and VASP's mean charges of an element differed by 0.01 e in the median, and by about 0.3 e at most, in perchlorates, where our DFT code's match a calculation with all the electrons."}, "notes": ["A Bader charge is not an oxidation state: in a salt it's usually smaller, and in an alloy it also counts how the atoms share the space.", "Our own script averages the atoms' charges, and gives any maximum of the density on a bond between two like atoms of a non-metal or metalloid to those atoms.", "Electrons between the atoms, as in an electride, count as an atom's unless the density has a maximum there.", "The values leave out spin–orbit coupling."], "values": {"mean_charges_e": {"Sr": 1.42, "Pd": -0.76, "Au": -0.94, "Zn": 0.29}, "mean_basin_volumes_Å3": {"Sr": 20.2, "Pd": 25.0, "Au": 28.5, "Zn": 16.8}}, "structure": {"cell": {"a": 4.45, "c": 15.83}, "sites": [["Sr", "3a", 0, 0, 0], ["Pd", "3a", 0, 0, 0.1996], ["Au", "3a", 0, 0, 0.7974], ["Zn", "3a", 0, 0, 0.5087]], "relaxed_in": "r²SCAN", "starting_structure": "a calculated one from the Alexandria database"}, "ground_state": {"method": "r²SCAN", "program": "our DFT code", "energy_above_hull_meV_per_atom": 83, "magnetic_order": "none"}, "run_times": {"this_property": ["Our DFT code, r²SCAN single point with Bader charges (4 atoms, 2,560 k-points): 40 s on 4 vCPUs (Intel Xeon)."]}}